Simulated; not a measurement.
{"formula": "MgIrPdSn", "space_group": "F-43m", "property": "Bader charges", "method": {"name": "r²SCAN, with Bader's analysis of the density", "program": "our DFT code", "known_error": "In our tests on over 100 crystals, our DFT code's and VASP's mean charges of an element differed by 0.01 e in the median, and by about 0.3 e at most, in perchlorates, where our DFT code's match a calculation with all the electrons."}, "notes": ["A Bader charge is not an oxidation state: in a salt it's usually smaller, and in an alloy it also counts how the atoms share the space.", "Our own script averages the atoms' charges, and gives any maximum of the density on a bond between two like atoms of a non-metal or metalloid to those atoms.", "Electrons between the atoms, as in an electride, count as an atom's unless the density has a maximum there.", "The values leave out spin–orbit coupling."], "structure": {"cell": {"a": 6.378}, "sites": [["Mg", "4a", 0, 0, 0], ["Ir", "4c", 0.25, 0.25, 0.25], ["Pd", "4d", 0.75, 0.75, 0.75], ["Sn", "4b", 0.5, 0.5, 0.5]], "relaxed_in": "r²SCAN", "starting_structure": "a calculated one from the Alexandria database"}, "values": {"mean_charges_e": {"Mg": 1.63, "Ir": -1.57, "Pd": -0.74, "Sn": 0.68}, "mean_basin_volumes_Å3": {"Mg": 5.2, "Ir": 24.3, "Pd": 19.1, "Sn": 16.3}}, "ground_state": {"method": "r²SCAN", "program": "our DFT code", "energy_above_hull_meV_per_atom": 41, "magnetic_order": "none"}, "run_times": {"this_property": ["Our DFT code, r²SCAN single point with Bader charges (4 atoms, 15×15×15 k-mesh): 13 s on 4 vCPUs (AMD EPYC)."]}}